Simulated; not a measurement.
{"material": "WIr on AlGaAs₂(110)", "family": "metallic compounds on III–V and II–VI semiconductors", "design": {"semiconductor": "AlGaAs2", "face": "(110)", "contact": "WIr"}, "name": "WIr on AlGaAs₂(110)", "semiconductor": "AlGaAs2", "semiconductor_face": "(110)", "contact": "WIr", "contact_structure": "relaxed from COD 1523681", "contact_space_group": "Pmma", "spin": "none, so any magnetic order is left out", "terminating_element": null, "segregated_element": null, "method": "Periodic cells of alternating semiconductor and contact, each with two interfaces and its own orientation of the contact, which takes the strain. The learned potential PET-MAD chose each cell's endings and arrangement. Our DFT code then relaxed all but the semiconductor's middle in r²SCAN (PAW, 480 eV). A barrier joins r²SCAN's Fermi level to the bulk's HSE06 band edges through the electrostatic potential in that middle, with spin–orbit coupling in the valence edge. It and the interface energy are means of the cell's two interfaces. The interface energy is against the bulk semiconductor and the strained contact, whose strain energy is the learned potential's, at the chemical potentials given, which are in the middle of any range that is left free, and against the pure element for any added atoms. That with no reservoir has each cell at the potentials that favour it least, of those that the two crystals allow with the difference between the two mixed elements held as given. A relaxation has settled once its forces are under 0.12 eV/Å and the next step promises under 0.03 eV, or once they are under 0.35 eV/Å and two steps have gained under 0.03 eV.", "check_against_measurements": {"summary": "This method failed its comparison with measurements on such contacts. Against 47 published barriers of cleanly laid contacts on III–V crystals, nearly all pure metals and two on an antimony-covered face, it was 0.30 eV off (root mean square), and 0.19 eV too low on average. The difference between two contacts on one crystal was 0.22 eV off, which is worse than the 0.17 eV of predicting none, though the difference between two semiconductors under one metal did beat that. These compounds, the ordered alloys and interface energies are unchecked. So these values are this method's, and aren't known to be a real contact's.", "properties": {}}, "notes": ["arsenic's chemical potential is against its layers as r²SCAN relaxed them, which lie much further apart than in grey arsenic", "every interface is clean and at 0 K; the search lets the outer 3 to 4 Å of each crystal mix, which for a reactive metal can take up most or all of the contact, as that may be only 11 Å thick", "the search is short and can miss the lowest arrangement, and the barriers have no image lowering or band bending", "the k-mesh is shifted to leave out the zone's centre, so states at a band's very edge aren't sampled; a negative barrier means that the Fermi level lies in the band, and its size is rough", "VASP supplied the band edges' small steps from the k-mesh to the true extrema, and the spin–orbit shift", "the two mixed elements' chemical potentials differ as the energies of formation of AlAs and GaAs do, or as nearly as the contact allows", "AlGaAs₂ is an ordered crystal, which stands for the alloy with equal parts", "a parent compound's calculated gap is 0.2 to 0.4 eV too narrow, so this crystal's is probably narrower than the real alloy's"], "electron_barrier_eV": 0.78, "hole_barrier_eV": 0.96, "hse06_band_gap_eV": 1.74, "interface_energy_J_per_m2": 1.17, "interface_energy_with_no_reservoir_J_per_m2": 1.61, "values_are": "means over the cells", "cells_without_a_result": 0, "barrier_standard_error_eV": 0.1, "barrier_standard_error_is": "from the 0.14 eV by which such a contact's cells usually scatter", "chemical_potentials_against_the_elements_eV": {"Al": -0.79, "Ga": -0.45, "As": -0.45, "W": -0.3, "Ir": -0.3}, "cells": [{"contact_face": "(101)", "contact_strains_percent": [3.8, -3.5], "area_angstrom2": 91.0, "formula": "Al30As52Ga25Ir50W40", "electron_barrier_eV": 0.73, "hole_barrier_eV": 1.01, "interface_energy_J_per_m2": 1.04, "rough_electron_barriers_at_the_semiconductors_upper_and_lower_faces_from_the_field_in_its_middle_eV": [0.83, 0.62], "k_mesh": [4, 2, 1], "largest_force_eV_per_angstrom": 0.055, "relaxation_settled": true, "thickest_mixed_layer_angstrom": 0.0, "contact_atoms": 90, "contact_atoms_over_3.6_angstrom_from_the_semiconductors": 52, "structure_from_the_learned_potential": {"lattice_angstrom": [[4.015, 5.667, 0.0], [-12.044, 5.667, 0.0], [1.978, -0.652, 40.805]], "species": ["Ir", "Ir", "Ir", "Ir", "Ir", "W", "W", "W", "W", "W", "W", "W", "W", "W", "W", "Ir", "Ir", "Ir", "Ir", "Ir", "Ir", "Ir", "Ir", "Ir", "Ir", "Al", "As", "Al", "Al", "Al", "Al", "As", "As", "As", "As", "As", "As", "Ga", "Ga", "As", "Ga", "Ga", "Al", "Al", "Al", "Al", "As", "As", "As", "As", "Ga", "As", "Ga", "As", "Ga", "As", "Ga", "As", "Al", "Al", "Al", "Al", "As", "As", "As", "As", "Ga", "As", "Ga", "As", "Ga", "As", "Ga", "As", "Al", "Al", "Al", "Al", "As", "As", "As", "As", "Ga", "As", "Ga", "As", "Ga", "As", "Ga", "As", "Al", "Al", "Al", "Al", "As", "As", "As", "As", "Ga", "As", "Ga", "As", "Ga", "As", "Ga", "As", "As", "As", "As", "As", "Al", "Al", "Al", "Al", "Ga", "Ga", "As", "Ga", "Ga", "As", "As", "As", "As", "As", "Al", "Al", "Al", "As", "Ga", "Al", "Al", "As", "Ir", "Ir", "Ir", "Ir", "Ir", "Ir", "Ir", "Ir", "Ir", "Ir", "W", "W", "W", "W", "W", "W", "W", "W", "W", "W", "Ir", "Ir", "Ir", "Ir", "Ir", "Ir", "Ir", "Ir", "Ir", "Ir", "W", "W", "W", "W", "W", "W", "W", "W", "W", "W", "Ir", "Ir", "Ir", "Ir", "Ir", "Ir", "Ir", "Ir", "Ir", "Ir", "W", "W", "W", "W", "W", "W", "W", "W", "W", "W", "Ir", "Ir", "Ir", "Ir", "Ir"], "cartesian_positions_angstrom": [[-6.109, 4.771, -16.832], [1.098, 5.882, -16.829], [-9.34, 9.296, -16.817], [-4.51, 2.489, -16.828], [-7.727, 7.034, -16.816], [-8.616, 4.795, -15.719], [-2.985, 8.212, -15.711], [-10.236, 7.068, -15.663], [0.173, 3.645, -15.668], [-1.401, 5.927, -15.674], [-2.192, 2.284, -15.268], [-3.792, 4.551, -15.268], [-7.008, 9.091, -15.162], [-5.415, 6.856, -15.151], [3.445, 5.713, -15.133], [-9.573, 9.216, -14.038], [0.842, 5.747, -14.047], [-7.966, 6.871, -14.032], [-6.283, 4.653, -14.016], [-0.704, 8.055, -14.008], [-3.11, 6.506, -13.676], [-4.614, 8.819, -13.64], [-10.282, 5.386, -13.609], [0.08, 2.003, -13.604], [-1.569, 4.219, -13.544], [-2.343, 1.992, -12.537], [-4.011, 4.472, -12.478], [-6.504, 8.001, -12.354], [-9.743, 7.492, -12.302], [-0.98, 6.273, -12.319], [-2.538, 8.47, -12.258], [-8.092, 5.111, -12.268], [0.58, 4.092, -12.194], [-7.986, 10.0, -12.145], [-2.071, 7.19, -10.107], [-2.015, 1.491, -10.101], [-6.025, 7.118, -10.073], [-4.06, 5.677, -10.117], [-8.08, 11.358, -10.072], [-10.039, 7.078, -9.937], [0.178, 5.555, -10.004], [-8.012, 5.735, -9.828], [-6.045, 8.498, -8.034], [-2.037, 2.829, -8.043], [-1.956, 8.496, -8.002], [-10.026, 8.529, -7.99], [-4.003, 4.269, -8.083], [-8.036, 9.932, -8.054], [-0.025, 4.217, -8.005], [-8.013, 4.169, -7.995], [-8.029, 5.667, -6.022], [-6.022, 7.089, -6.022], [-4.015, 5.667, -6.022], [-2.007, 7.089, -6.022], [4.015, 5.667, -6.022], [-10.037, 7.089, -6.022], [0.0, 5.667, -6.022], [-2.007, 1.422, -6.022], [-6.022, 8.5, -4.015], [-6.022, 2.833, -4.015], [2.007, 2.833, -4.015], [-2.007, 2.833, -4.015], [-8.029, 4.245, -4.015], [-4.015, 4.245, -4.015], [-8.029, 9.911, -4.015], [0.0, 4.245, -4.015], [-8.029, 5.667, -2.007], [-6.022, 7.089, -2.007], [-4.015, 5.667, -2.007], [-2.007, 7.089, -2.007], [4.015, 5.667, -2.007], [-10.037, 7.089, -2.007], [0.0, 5.667, -2.007], [-2.007, 1.422, -2.007], [-6.022, 8.5, 0.0], [-6.022, 2.833, 0.0], [-10.037, 8.5, 0.0], [-2.007, 2.833, 0.0], [-8.029, 4.245, 0.0], [-4.015, 4.245, 0.0], [-8.029, 9.911, 0.0], [0.0, 4.245, 0.0], [-8.029, 5.667, 2.007], [-6.022, 7.089, 2.007], [-4.015, 5.667, 2.007], [-2.007, 7.089, 2.007], [4.015, 5.667, 2.007], [-10.037, 7.089, 2.007], [0.0, 5.667, 2.007], [-2.007, 1.422, 2.007], [-6.022, 8.5, 4.015], [-6.022, 2.833, 4.015], [-10.037, 8.5, 4.015], [-2.007, 2.833, 4.015], [-8.029, 4.245, 4.015], [-4.015, 4.245, 4.015], [-8.029, 9.911, 4.015], [0.0, 4.245, 4.015], [-8.029, 5.667, 6.022], [-6.022, 7.089, 6.022], [-4.015, 5.667, 6.022], [-2.007, 7.089, 6.022], [4.015, 5.667, 6.022], [-10.037, 7.089, 6.022], [0.0, 5.667, 6.022], [-2.007, 1.422, 6.022], [-8.012, 9.841, 7.965], [-0.017, 4.16, 7.972], [-8.024, 4.303, 8.068], [-4.017, 4.262, 8.101], [-5.98, 8.529, 7.998], [-10.04, 8.497, 7.985], [-2.004, 8.549, 8.013], [-2.036, 2.789, 8.079], [-0.012, 5.63, 9.872], [-7.998, 11.237, 9.921], [-1.992, 7.025, 9.924], [-7.987, 5.769, 10.032], [-4.095, 5.763, 10.054], [-10.182, 7.184, 10.044], [-1.949, 1.279, 10.063], [-6.042, 7.288, 10.071], [-3.483, 9.434, 12.219], [-0.144, 4.848, 12.299], [1.467, 2.527, 12.3], [-1.882, 7.156, 12.334], [-8.979, 5.998, 12.402], [-7.834, 10.3, 12.425], [-4.457, 5.667, 12.499], [-6.101, 8.014, 12.528], [-1.418, 1.308, 12.548], [-3.059, 3.446, 12.629], [1.986, 4.664, 13.57], [-8.412, 8.091, 13.639], [-6.796, 5.776, 13.68], [0.293, 6.879, 13.679], [-5.316, 3.482, 13.689], [-0.34, 3.066, 14.038], [-1.973, 5.306, 14.061], [-10.808, 6.424, 14.064], [-3.635, 7.59, 14.107], [-5.114, 9.856, 14.131], [-2.976, 3.172, 15.323], [-7.769, 9.992, 15.326], [-1.378, 0.91, 15.316], [-4.574, 5.441, 15.34], [-6.176, 7.718, 15.341], [-8.555, 6.373, 15.732], [1.879, 2.952, 15.722], [-1.355, 7.476, 15.769], [0.278, 5.21, 15.766], [-6.963, 4.077, 15.791], [-0.629, 2.981, 16.86], [-2.238, 5.247, 16.894], [-11.064, 6.393, 16.886], [-3.847, 7.516, 16.916], [-5.45, 9.797, 16.922], [-4.608, 3.839, 17.419], [-6.211, 6.114, 17.425], [-7.82, 8.383, 17.416], [2.626, 4.978, 17.403], [1.012, 7.239, 17.413], [-7.14, 3.867, 18.562], [-8.745, 6.134, 18.549], [1.693, 2.734, 18.533], [0.086, 4.996, 18.543], [-1.522, 7.262, 18.553], [-3.9, 5.921, 19.061], [-5.508, 8.194, 19.067], [-7.114, 10.461, 19.059], [-0.689, 1.39, 19.044], [-2.29, 3.654, 19.05], [-4.811, 3.674, 20.2], [-6.418, 5.943, 20.209], [-8.026, 8.206, 20.203], [2.413, 4.803, 20.197], [0.809, 7.07, 20.199], [-3.176, 7.946, 20.698], [-8.796, 4.55, 20.699], [-10.402, 6.814, 20.686], [0.036, 3.411, 20.675], [-1.57, 5.679, 20.688], [-5.698, 7.972, 21.839], [-7.304, 10.226, 21.834], [-0.876, 1.161, 21.821], [-2.483, 3.433, 21.824], [-4.092, 5.701, 21.832], [-6.476, 4.351, 22.343], [-8.074, 6.619, 22.355], [-9.685, 8.878, 22.342], [0.754, 5.482, 22.343], [-0.85, 7.759, 22.337], [-3.383, 7.764, 23.503], [-4.987, 10.032, 23.51], [-10.604, 6.618, 23.488], [-0.168, 3.234, 23.453], [-1.769, 5.514, 23.485]]}, "structure_relaxed_in_r2scan": {"lattice_angstrom": [[4.015, 5.667, 0.0], [-12.044, 5.667, 0.0], [1.987, -0.682, 40.791]], "species": ["Ir", "Ir", "Ir", "Ir", "Ir", "W", "W", "W", "W", "W", "W", "W", "W", "W", "W", "Ir", "Ir", "Ir", "Ir", "Ir", "Ir", "Ir", "Ir", "Ir", "Ir", "Al", "As", "Al", "Al", "Al", "Al", "As", "As", "As", "As", "As", "As", "Ga", "Ga", "As", "Ga", "Ga", "Al", "Al", "Al", "Al", "As", "As", "As", "As", "Ga", "As", "Ga", "As", "Ga", "As", "Ga", "As", "Al", "Al", "Al", "Al", "As", "As", "As", "As", "Ga", "As", "Ga", "As", "Ga", "As", "Ga", "As", "Al", "Al", "Al", "Al", "As", "As", "As", "As", "Ga", "As", "Ga", "As", "Ga", "As", "Ga", "As", "Al", "Al", "Al", "Al", "As", "As", "As", "As", "Ga", "As", "Ga", "As", "Ga", "As", "Ga", "As", "As", "As", "As", "As", "Al", "Al", "Al", "Al", "Ga", "Ga", "As", "Ga", "Ga", "As", "As", "As", "As", "As", "Al", "Al", "Al", "As", "Ga", "Al", "Al", "As", "Ir", "Ir", "Ir", "Ir", "Ir", "Ir", "Ir", "Ir", "Ir", "Ir", "W", "W", "W", "W", "W", "W", "W", "W", "W", "W", "Ir", "Ir", "Ir", "Ir", "Ir", "Ir", "Ir", "Ir", "Ir", "Ir", "W", "W", "W", "W", "W", "W", "W", "W", "W", "W", "Ir", "Ir", "Ir", "Ir", "Ir", "Ir", "Ir", "Ir", "Ir", "Ir", "W", "W", "W", "W", "W", "W", "W", "W", "W", "W", "Ir", "Ir", "Ir", "Ir", "Ir"], "cartesian_positions_angstrom": [[-6.095, 4.811, -16.848], [1.116, 5.92, -16.856], [-9.321, 9.338, -16.845], [-4.491, 2.537, -16.841], [-7.72, 7.064, -16.835], [-8.573, 4.825, -15.752], [-2.932, 8.25, -15.72], [-10.202, 7.09, -15.686], [0.218, 3.684, -15.684], [-1.344, 5.961, -15.68], [-2.172, 2.29, -15.263], [-3.769, 4.572, -15.256], [-7.027, 9.106, -15.174], [-5.408, 6.868, -15.111], [3.48, 5.737, -15.098], [-9.544, 9.205, -14.078], [0.895, 5.751, -14.032], [-7.945, 6.868, -14.034], [-6.29, 4.648, -14.022], [-0.671, 8.083, -13.975], [-3.084, 6.53, -13.721], [-4.615, 8.816, -13.655], [-10.288, 5.404, -13.638], [0.102, 2.04, -13.598], [-1.547, 4.233, -13.567], [-2.338, 2.001, -12.545], [-3.985, 4.474, -12.489], [-6.485, 7.995, -12.344], [-9.726, 7.493, -12.31], [-0.977, 6.292, -12.326], [-2.552, 8.454, -12.244], [-8.106, 5.096, -12.246], [0.53, 4.151, -12.105], [-7.979, 9.968, -12.151], [-2.099, 7.171, -10.102], [-2.038, 1.496, -10.111], [-6.029, 7.1, -10.062], [-4.07, 5.632, -10.125], [-8.099, 11.336, -10.099], [-10.052, 7.06, -9.943], [0.168, 5.544, -9.971], [-8.019, 5.727, -9.83], [-6.048, 8.492, -8.046], [-2.05, 2.819, -8.051], [-1.977, 8.49, -8.01], [-10.026, 8.521, -8.005], [-4.016, 4.257, -8.064], [-8.04, 9.935, -8.049], [-0.032, 4.209, -7.978], [-8.023, 4.177, -7.984], [-8.029, 5.667, -6.022], [-6.022, 7.089, -6.022], [-4.015, 5.667, -6.022], [-2.007, 7.089, -6.022], [4.015, 5.667, -6.022], [-10.037, 7.089, -6.022], [0.0, 5.667, -6.022], [-2.007, 1.422, -6.022], [-6.022, 8.5, -4.015], [-6.022, 2.833, -4.015], [2.007, 2.833, -4.015], [-2.007, 2.833, -4.015], [-8.029, 4.245, -4.015], [-4.015, 4.245, -4.015], [-8.029, 9.911, -4.015], [0.0, 4.245, -4.015], [-8.029, 5.667, -2.007], [-6.022, 7.089, -2.007], [-4.015, 5.667, -2.007], [-2.007, 7.089, -2.007], [4.015, 5.667, -2.007], [-10.037, 7.089, -2.007], [0.0, 5.667, -2.007], [-2.007, 1.422, -2.007], [-6.022, 8.5, 0.0], [-6.022, 2.833, 0.0], [-10.037, 8.5, 0.0], [-2.007, 2.833, 0.0], [-8.029, 4.245, 0.0], [-4.015, 4.245, 0.0], [-8.029, 9.911, 0.0], [0.0, 4.245, 0.0], [-8.029, 5.667, 2.007], [-6.022, 7.089, 2.007], [-4.015, 5.667, 2.007], [-2.007, 7.089, 2.007], [4.015, 5.667, 2.007], [-10.037, 7.089, 2.007], [0.0, 5.667, 2.007], [-2.007, 1.422, 2.007], [-6.022, 8.5, 4.015], [-6.022, 2.833, 4.015], [-10.037, 8.5, 4.015], [-2.007, 2.833, 4.015], [-8.029, 4.245, 4.015], [-4.015, 4.245, 4.015], [-8.029, 9.911, 4.015], [0.0, 4.245, 4.015], [-8.029, 5.667, 6.022], [-6.022, 7.089, 6.022], [-4.015, 5.667, 6.022], [-2.007, 7.089, 6.022], [4.015, 5.667, 6.022], [-10.037, 7.089, 6.022], [0.0, 5.667, 6.022], [-2.007, 1.422, 6.022], [-8.016, 9.842, 7.953], [-0.018, 4.169, 7.963], [-8.021, 4.314, 8.051], [-4.012, 4.27, 8.085], [-5.98, 8.534, 8.005], [-10.046, 8.494, 7.994], [-1.999, 8.557, 8.016], [-2.032, 2.787, 8.094], [-0.014, 5.633, 9.876], [-7.993, 11.24, 9.91], [-1.989, 7.042, 9.914], [-7.944, 5.738, 10.063], [-4.089, 5.756, 10.072], [-10.186, 7.196, 10.05], [-1.953, 1.275, 10.071], [-6.044, 7.315, 10.079], [-3.499, 9.445, 12.161], [-0.154, 4.836, 12.271], [1.445, 2.538, 12.298], [-1.913, 7.161, 12.331], [-8.98, 6.009, 12.402], [-7.885, 10.35, 12.404], [-4.422, 5.679, 12.516], [-6.131, 8.037, 12.527], [-1.443, 1.344, 12.549], [-3.109, 3.445, 12.58], [1.966, 4.654, 13.617], [-8.439, 8.097, 13.648], [-6.794, 5.776, 13.701], [0.272, 6.873, 13.675], [-5.348, 3.488, 13.691], [-0.353, 3.06, 14.051], [-1.99, 5.282, 14.052], [-10.817, 6.416, 14.059], [-3.653, 7.583, 14.117], [-5.115, 9.852, 14.122], [-3.0, 3.156, 15.294], [-7.773, 9.987, 15.294], [-1.371, 0.91, 15.298], [-4.568, 5.431, 15.327], [-6.193, 7.722, 15.329], [-8.554, 6.358, 15.71], [1.864, 2.918, 15.736], [-1.363, 7.443, 15.754], [0.267, 5.186, 15.765], [-6.993, 4.053, 15.808], [-0.64, 2.963, 16.891], [-2.256, 5.218, 16.903], [-11.069, 6.366, 16.902], [-3.86, 7.493, 16.929], [-5.451, 9.778, 16.931], [-4.616, 3.837, 17.406], [-6.215, 6.114, 17.402], [-7.822, 8.386, 17.397], [2.616, 4.979, 17.387], [1.011, 7.238, 17.399], [-7.144, 3.872, 18.545], [-8.749, 6.137, 18.53], [1.691, 2.736, 18.514], [0.083, 5.005, 18.525], [-1.524, 7.261, 18.531], [-3.892, 5.908, 19.069], [-5.496, 8.179, 19.074], [-7.112, 10.45, 19.078], [-0.678, 1.376, 19.054], [-2.285, 3.638, 19.061], [-4.799, 3.658, 20.195], [-6.401, 5.931, 20.2], [-8.014, 8.191, 20.193], [2.423, 4.79, 20.192], [0.82, 7.057, 20.198], [-3.166, 7.95, 20.694], [-8.78, 4.561, 20.683], [-10.388, 6.822, 20.682], [0.049, 3.418, 20.671], [-1.557, 5.685, 20.673], [-5.678, 7.98, 21.807], [-7.29, 10.239, 21.798], [-0.855, 1.163, 21.783], [-2.465, 3.44, 21.791], [-4.08, 5.706, 21.797], [-6.46, 4.324, 22.345], [-8.05, 6.609, 22.351], [-9.665, 8.86, 22.337], [0.771, 5.471, 22.348], [-0.822, 7.737, 22.342], [-3.371, 7.739, 23.515], [-4.966, 10.018, 23.507], [-10.582, 6.605, 23.502], [-0.139, 3.216, 23.461], [-1.747, 5.498, 23.489]]}}, {"contact_face": "(001)", "contact_strains_percent": [4.3, -1.7], "area_angstrom2": 113.8, "formula": "Al36As63Ga31Ir54W36", "electron_barrier_eV": 0.83, "hole_barrier_eV": 0.91, "interface_energy_J_per_m2": 1.29, "rough_electron_barriers_at_the_semiconductors_upper_and_lower_faces_from_the_field_in_its_middle_eV": [0.78, 0.88], "k_mesh": [4, 2, 1], "largest_force_eV_per_angstrom": 0.091, "relaxation_settled": true, "thickest_mixed_layer_angstrom": 0.0, "contact_atoms": 90, "contact_atoms_over_3.6_angstrom_from_the_semiconductors": 41, "structure_from_the_learned_potential": {"lattice_angstrom": [[-8.029, 5.667, 0.0], [-4.015, -11.333, 0.0], [-1.988, 5.126, 36.88]], "species": ["W", "W", "W", "W", "W", "W", "W", "W", "W", "Ir", "Ir", "Ir", "Ir", "Ir", "Ir", "Ir", "Ir", "Ir", "Ir", "Ir", "Ir", "Ir", "Ir", "Ir", "Ir", "Ir", "Ir", "Al", "Al", "Al", "Al", "Al", "Al", "As", "As", "As", "As", "As", "As", "Ga", "As", "As", "Ga", "As", "Ga", "Ga", "Ga", "Al", "Al", "Al", "Al", "Al", "As", "As", "As", "As", "As", "Ga", "As", "Ga", "As", "Ga", "As", "Ga", "As", "Ga", "As", "Al", "Al", "Al", "Al", "Al", "As", "As", "As", "As", "As", "Ga", "As", "Ga", "As", "Ga", "As", "Ga", "As", "Ga", "As", "Al", "Al", "Al", "Al", "Al", "As", "As", "As", "As", "As", "Ga", "As", "Ga", "As", "Ga", "As", "Ga", "As", "Ga", "As", "Al", "Al", "Al", "Al", "Al", "As", "As", "As", "As", "As", "Ga", "As", "Ga", "As", "Ga", "As", "Ga", "As", "Ga", "As", "As", "As", "Al", "As", "As", "As", "Al", "Al", "Al", "Al", "Ga", "Ga", "Ga", "As", "As", "As", "Ga", "As", "Ga", "As", "As", "As", "As", "Al", "Ga", "As", "Al", "Al", "Al", "Al", "Ir", "Ir", "Ir", "Ir", "Ir", "Ir", "Ir", "Ir", "Ir", "Ir", "Ir", "Ir", "Ir", "Ir", "Ir", "Ir", "Ir", "Ir", "W", "W", "W", "W", "W", "W", "W", "W", "W", "W", "W", "W", "W", "W", "W", "W", "W", "W", "Ir", "Ir", "Ir", "Ir", "Ir", "Ir", "Ir", "Ir", "Ir", "Ir", "Ir", "Ir", "Ir", "Ir", "Ir", "Ir", "Ir", "Ir", "W", "W", "W", "W", "W", "W", "W", "W", "W"], "cartesian_positions_angstrom": [[-5.692, -5.97, -15.234], [-7.006, -3.526, -15.23], [-11.014, -5.38, -15.206], [-2.988, -1.625, -15.212], [-5.701, 3.474, -15.185], [-1.668, -4.116, -15.208], [-8.365, -0.981, -15.224], [-4.353, -8.52, -15.188], [-4.318, 0.919, -15.171], [-5.63, -1.3, -14.654], [-6.976, 1.247, -14.624], [-4.304, -3.803, -14.58], [-7.069, -8.198, -14.545], [-2.982, -6.352, -14.566], [-9.706, -3.142, -14.558], [-8.407, 3.759, -14.515], [-1.681, 0.582, -14.48], [-8.325, -5.682, -14.471], [-7.548, -2.2, -12.923], [-5.151, -7.218, -12.891], [-6.382, 4.74, -12.875], [-8.868, 0.295, -12.877], [-3.686, -9.71, -12.875], [-5.038, 2.234, -12.724], [-6.307, -4.67, -12.757], [-3.678, -0.403, -12.727], [-2.295, -2.971, -12.639], [-6.218, -0.036, -12.504], [-3.652, -5.136, -12.5], [-7.602, 2.473, -12.458], [-4.956, -2.544, -12.425], [-9.054, -4.27, -12.397], [-2.442, 1.876, -12.324], [-1.096, -0.773, -12.311], [-7.738, -6.928, -12.195], [-9.235, -1.557, -11.399], [-3.574, -7.85, -11.23], [-5.951, 1.608, -10.247], [-2.162, -3.92, -10.205], [-3.997, -0.086, -10.238], [-6.018, -4.351, -10.161], [-9.925, -4.509, -10.022], [-8.173, 0.342, -10.059], [-2.063, 1.455, -9.905], [-0.09, 0.004, -9.997], [-7.911, -5.88, -9.846], [-3.978, -5.598, -9.71], [-6.056, -2.82, -8.12], [-9.913, -2.887, -8.08], [-6.043, 2.806, -8.056], [-2.107, -2.755, -8.004], [-5.958, -8.5, -7.964], [-8.014, -1.312, -8.118], [-4.094, -1.374, -8.09], [-8.058, 4.197, -8.038], [-3.913, -7.161, -7.904], [-8.003, -7.224, -7.889], [-8.029, -5.667, -6.022], [-6.022, 1.422, -6.022], [-8.029, 0.0, -6.022], [-10.037, -4.245, -6.022], [-4.015, -5.667, -6.022], [-6.022, -9.911, -6.022], [-4.015, 0.0, -6.022], [-6.022, -4.245, -6.022], [0.0, 0.0, -6.022], [-2.007, -4.245, -6.022], [-6.022, 2.833, -4.015], [-10.037, -2.833, -4.015], [-6.022, -8.5, -4.015], [-6.022, -2.833, -4.015], [-2.007, -2.833, -4.015], [-8.029, -7.089, -4.015], [-8.029, -1.422, -4.015], [-4.015, -7.089, -4.015], [-4.015, -1.422, -4.015], [-8.029, 4.245, -4.015], [-8.029, -5.667, -2.007], [-6.022, 1.422, -2.007], [-8.029, 0.0, -2.007], [-10.037, -4.245, -2.007], [-4.015, -5.667, -2.007], [-6.022, -9.911, -2.007], [-4.015, 0.0, -2.007], [-6.022, -4.245, -2.007], [0.0, 0.0, -2.007], [-2.007, -4.245, -2.007], [-6.022, 2.833, 0.0], [-10.037, -2.833, 0.0], [-6.022, -8.5, 0.0], [-6.022, -2.833, 0.0], [-2.007, -2.833, 0.0], [-8.029, -7.089, 0.0], [-8.029, -1.422, 0.0], [-4.015, -7.089, 0.0], [-4.015, -1.422, 0.0], [-8.029, 4.245, 0.0], [-8.029, -5.667, 2.007], [-6.022, 1.422, 2.007], [-8.029, 0.0, 2.007], [-10.037, -4.245, 2.007], [-4.015, -5.667, 2.007], [-6.022, -9.911, 2.007], [-4.015, 0.0, 2.007], [-6.022, -4.245, 2.007], [0.0, 0.0, 2.007], [-2.007, -4.245, 2.007], [-6.022, 2.833, 4.015], [-10.037, -2.833, 4.015], [-6.022, -8.5, 4.015], [-6.022, -2.833, 4.015], [-2.007, -2.833, 4.015], [-8.029, -7.089, 4.015], [-8.029, -1.422, 4.015], [-4.015, -7.089, 4.015], [-4.015, -1.422, 4.015], [-8.029, 4.245, 4.015], [-8.029, -5.667, 6.022], [-6.022, 1.422, 6.022], [-8.029, 0.0, 6.022], [-10.037, -4.245, 6.022], [-4.015, -5.667, 6.022], [-6.022, -9.911, 6.022], [-4.015, 0.0, 6.022], [-6.022, -4.245, 6.022], [0.0, 0.0, 6.022], [-2.007, -4.245, 6.022], [-8.03, -7.19, 7.86], [-8.06, -1.556, 7.872], [-5.93, -2.718, 7.872], [-4.056, -7.158, 8.07], [-3.924, -1.378, 8.052], [-8.022, 4.341, 8.168], [-1.943, -2.816, 8.045], [-6.083, 2.833, 8.096], [-10.088, -2.903, 8.092], [-6.037, -8.609, 8.152], [-7.806, -5.401, 9.473], [-8.02, -0.072, 9.713], [-4.029, -5.538, 9.889], [-5.919, -4.01, 9.868], [-1.932, -4.297, 10.011], [-6.108, 1.348, 10.095], [-4.521, -0.511, 10.28], [-9.752, -4.155, 10.224], [-7.864, 5.225, 10.54], [-2.14, 1.524, 10.549], [-7.751, -7.197, 11.071], [-7.735, -0.99, 12.068], [-4.78, -5.97, 12.311], [-6.316, -3.44, 12.29], [-3.492, -8.452, 12.36], [-2.457, -1.629, 12.34], [-9.011, 1.638, 12.346], [-5.504, 3.394, 12.396], [-3.803, 1.048, 12.386], [-10.254, -5.275, 12.483], [-6.174, -8.116, 12.638], [-0.825, 0.81, 12.66], [-5.03, -1.216, 12.686], [-6.459, 1.228, 12.68], [-8.946, -3.113, 12.718], [-7.82, 3.93, 12.73], [-10.302, -0.616, 12.866], [-3.647, -3.758, 12.893], [-7.588, -5.634, 12.92], [-2.962, -0.248, 14.416], [-4.319, 2.291, 14.46], [-6.993, -2.14, 14.496], [-1.637, -2.756, 14.526], [-4.353, -7.181, 14.555], [-8.314, 0.361, 14.528], [-9.694, -6.563, 14.552], [-5.652, -4.671, 14.559], [-10.999, -4.037, 14.584], [-7.006, 2.576, 15.142], [-5.636, 0.067, 15.14], [-5.662, -9.4, 15.17], [-4.327, -2.438, 15.168], [-0.32, -0.541, 15.172], [-9.675, -1.836, 15.196], [-7.004, -6.881, 15.205], [-8.361, -4.309, 15.218], [-2.954, -4.983, 15.214], [-8.986, 1.623, 16.849], [-3.652, -8.43, 16.884], [-7.654, -0.892, 16.84], [-10.34, -5.288, 16.888], [-6.325, -3.396, 16.845], [-2.318, -1.506, 16.841], [-4.993, 3.518, 16.863], [-4.98, -5.918, 16.88], [-3.648, 1.009, 16.831], [-7.658, 3.835, 17.556], [-10.336, -0.569, 17.586], [-6.315, 1.312, 17.542], [-9.002, -3.08, 17.596], [-4.982, -1.192, 17.554], [-0.974, 0.692, 17.565], [-7.664, -5.605, 17.581], [-3.646, -3.712, 17.572], [-6.327, -8.126, 17.574], [-1.636, -2.768, 19.257], [-4.321, -7.175, 19.289], [-8.325, 0.371, 19.261], [-11.011, -4.025, 19.296], [-6.994, -2.146, 19.28], [-2.976, -0.248, 19.264], [-9.666, -6.548, 19.285], [-5.664, -4.659, 19.288], [-4.314, 2.263, 19.265], [-6.982, 2.561, 19.954], [-9.689, -1.814, 20.02], [-5.642, 0.049, 19.988], [-8.348, -4.347, 20.029], [-4.321, -2.459, 19.967], [-8.321, 5.102, 19.959], [-7.002, -6.857, 20.012], [-2.981, -4.966, 20.016], [-5.671, -9.367, 19.99]]}, "structure_relaxed_in_r2scan": {"lattice_angstrom": [[-8.029, 5.667, 0.0], [-4.015, -11.333, 0.0], [-2.015, 5.114, 36.858]], "species": ["W", "W", "W", "W", "W", "W", "W", "W", "W", "Ir", "Ir", "Ir", "Ir", "Ir", "Ir", "Ir", "Ir", "Ir", "Ir", "Ir", "Ir", "Ir", "Ir", "Ir", "Ir", "Ir", "Ir", "Al", "Al", "Al", "Al", "Al", "Al", "As", "As", "As", "As", "As", "As", "Ga", "As", "As", "Ga", "As", "Ga", "Ga", "Ga", "Al", "Al", "Al", "Al", "Al", "As", "As", "As", "As", "As", "Ga", "As", "Ga", "As", "Ga", "As", "Ga", "As", "Ga", "As", "Al", "Al", "Al", "Al", "Al", "As", "As", "As", "As", "As", "Ga", "As", "Ga", "As", "Ga", "As", "Ga", "As", "Ga", "As", "Al", "Al", "Al", "Al", "Al", "As", "As", "As", "As", "As", "Ga", "As", "Ga", "As", "Ga", "As", "Ga", "As", "Ga", "As", "Al", "Al", "Al", "Al", "Al", "As", "As", "As", "As", "As", "Ga", "As", "Ga", "As", "Ga", "As", "Ga", "As", "Ga", "As", "As", "As", "Al", "As", "As", "As", "Al", "Al", "Al", "Al", "Ga", "Ga", "Ga", "As", "As", "As", "Ga", "As", "Ga", "As", "As", "As", "As", "Al", "Ga", "As", "Al", "Al", "Al", "Al", "Ir", "Ir", "Ir", "Ir", "Ir", "Ir", "Ir", "Ir", "Ir", "Ir", "Ir", "Ir", "Ir", "Ir", "Ir", "Ir", "Ir", "Ir", "W", "W", "W", "W", "W", "W", "W", "W", "W", "W", "W", "W", "W", "W", "W", "W", "W", "W", "Ir", "Ir", "Ir", "Ir", "Ir", "Ir", "Ir", "Ir", "Ir", "Ir", "Ir", "Ir", "Ir", "Ir", "Ir", "Ir", "Ir", "Ir", "W", "W", "W", "W", "W", "W", "W", "W", "W"], "cartesian_positions_angstrom": [[-5.647, -5.961, -15.223], [-6.987, -3.498, -15.222], [-10.968, -5.381, -15.214], [-2.97, -1.619, -15.211], [-5.678, 3.488, -15.187], [-1.629, -4.121, -15.185], [-8.328, -0.976, -15.228], [-4.35, -8.5, -15.191], [-4.293, 0.931, -15.161], [-5.615, -1.292, -14.625], [-6.95, 1.246, -14.586], [-4.286, -3.793, -14.545], [-7.008, -8.19, -14.536], [-2.962, -6.354, -14.546], [-9.676, -3.136, -14.538], [-8.355, 3.757, -14.529], [-1.665, 0.593, -14.5], [-8.292, -5.669, -14.464], [-7.519, -2.196, -12.875], [-5.126, -7.172, -12.808], [-6.366, 4.732, -12.851], [-8.863, 0.293, -12.838], [-3.713, -9.748, -12.892], [-4.978, 2.249, -12.726], [-6.274, -4.652, -12.729], [-3.658, -0.379, -12.734], [-2.238, -2.91, -12.626], [-6.188, -0.027, -12.489], [-3.543, -5.093, -12.494], [-7.58, 2.474, -12.437], [-4.928, -2.522, -12.401], [-9.068, -4.291, -12.363], [-2.401, 1.912, -12.287], [-0.894, -0.712, -12.304], [-7.717, -6.934, -12.141], [-9.277, -1.589, -11.437], [-3.593, -8.015, -11.218], [-5.953, 1.587, -10.26], [-2.209, -3.892, -10.225], [-3.977, -0.114, -10.254], [-6.061, -4.294, -10.151], [-9.872, -4.52, -9.935], [-8.204, 0.365, -10.121], [-2.061, 1.424, -9.878], [-0.042, 0.042, -9.946], [-7.881, -5.892, -9.822], [-4.062, -5.583, -9.783], [-6.073, -2.808, -8.109], [-9.915, -2.866, -8.07], [-6.059, 2.79, -8.065], [-2.131, -2.758, -8.005], [-5.964, -8.495, -7.961], [-8.031, -1.285, -8.137], [-4.112, -1.362, -8.081], [-8.068, 4.186, -8.018], [-3.93, -7.141, -7.946], [-8.016, -7.242, -7.863], [-8.029, -5.667, -6.022], [-6.022, 1.422, -6.022], [-8.029, 0.0, -6.022], [-10.037, -4.245, -6.022], [-4.015, -5.667, -6.022], [-6.022, -9.911, -6.022], [-4.015, 0.0, -6.022], [-6.022, -4.245, -6.022], [0.0, 0.0, -6.022], [-2.007, -4.245, -6.022], [-6.022, 2.833, -4.015], [-10.037, -2.833, -4.015], [-6.022, -8.5, -4.015], [-6.022, -2.833, -4.015], [-2.007, -2.833, -4.015], [-8.029, -7.089, -4.015], [-8.029, -1.422, -4.015], [-4.015, -7.089, -4.015], [-4.015, -1.422, -4.015], [-8.029, 4.245, -4.015], [-8.029, -5.667, -2.007], [-6.022, 1.422, -2.007], [-8.029, 0.0, -2.007], [-10.037, -4.245, -2.007], [-4.015, -5.667, -2.007], [-6.022, -9.911, -2.007], [-4.015, 0.0, -2.007], [-6.022, -4.245, -2.007], [0.0, 0.0, -2.007], [-2.007, -4.245, -2.007], [-6.022, 2.833, 0.0], [-10.037, -2.833, 0.0], [-6.022, -8.5, 0.0], [-6.022, -2.833, 0.0], [-2.007, -2.833, 0.0], [-8.029, -7.089, 0.0], [-8.029, -1.422, 0.0], [-4.015, -7.089, 0.0], [-4.015, -1.422, 0.0], [-8.029, 4.245, 0.0], [-8.029, -5.667, 2.007], [-6.022, 1.422, 2.007], [-8.029, 0.0, 2.007], [-10.037, -4.245, 2.007], [-4.015, -5.667, 2.007], [-6.022, -9.911, 2.007], [-4.015, 0.0, 2.007], [-6.022, -4.245, 2.007], [0.0, 0.0, 2.007], [-2.007, -4.245, 2.007], [-6.022, 2.833, 4.015], [-10.037, -2.833, 4.015], [-6.022, -8.5, 4.015], [-6.022, -2.833, 4.015], [-2.007, -2.833, 4.015], [-8.029, -7.089, 4.015], [-8.029, -1.422, 4.015], [-4.015, -7.089, 4.015], [-4.015, -1.422, 4.015], [-8.029, 4.245, 4.015], [-8.029, -5.667, 6.022], [-6.022, 1.422, 6.022], [-8.029, 0.0, 6.022], [-10.037, -4.245, 6.022], [-4.015, -5.667, 6.022], [-6.022, -9.911, 6.022], [-4.015, 0.0, 6.022], [-6.022, -4.245, 6.022], [0.0, 0.0, 6.022], [-2.007, -4.245, 6.022], [-8.034, -7.188, 7.867], [-8.072, -1.547, 7.877], [-5.945, -2.719, 7.893], [-4.056, -7.148, 8.058], [-3.932, -1.374, 8.051], [-8.017, 4.352, 8.16], [-1.938, -2.807, 8.043], [-6.081, 2.832, 8.091], [-10.096, -2.895, 8.08], [-6.031, -8.603, 8.158], [-7.848, -5.392, 9.502], [-8.062, -0.047, 9.731], [-4.019, -5.544, 9.896], [-5.93, -4.043, 9.867], [-1.966, -4.26, 10.01], [-6.134, 1.35, 10.076], [-4.513, -0.445, 10.271], [-9.821, -4.17, 10.184], [-7.798, 5.227, 10.524], [-2.132, 1.535, 10.564], [-7.791, -7.238, 11.048], [-7.796, -0.99, 12.077], [-4.707, -5.959, 12.314], [-6.312, -3.399, 12.263], [-3.504, -8.475, 12.377], [-2.427, -1.587, 12.37], [-9.014, 1.66, 12.339], [-5.506, 3.379, 12.415], [-3.778, 1.048, 12.406], [-10.258, -5.298, 12.484], [-6.136, -8.108, 12.592], [-0.854, 0.757, 12.634], [-4.991, -1.209, 12.671], [-6.463, 1.2, 12.66], [-8.944, -3.143, 12.692], [-7.814, 3.902, 12.709], [-10.296, -0.606, 12.85], [-3.621, -3.746, 12.856], [-7.626, -5.658, 12.884], [-2.951, -0.236, 14.441], [-4.326, 2.288, 14.456], [-6.997, -2.139, 14.472], [-1.643, -2.763, 14.531], [-4.321, -7.196, 14.544], [-8.31, 0.37, 14.525], [-9.656, -6.558, 14.553], [-5.655, -4.663, 14.511], [-10.997, -4.038, 14.559], [-7.002, 2.58, 15.156], [-5.622, 0.054, 15.136], [-5.666, -9.387, 15.17], [-4.328, -2.464, 15.168], [-0.289, -0.548, 15.171], [-9.672, -1.823, 15.198], [-6.986, -6.888, 15.201], [-8.334, -4.318, 15.201], [-2.961, -4.978, 15.198], [-8.983, 1.624, 16.844], [-3.64, -8.438, 16.872], [-7.649, -0.893, 16.838], [-10.342, -5.288, 16.877], [-6.318, -3.401, 16.838], [-2.311, -1.507, 16.841], [-4.981, 3.52, 16.871], [-4.984, -5.916, 16.861], [-3.642, 1.012, 16.835], [-7.656, 3.835, 17.556], [-10.331, -0.572, 17.577], [-6.316, 1.317, 17.536], [-8.99, -3.089, 17.572], [-4.98, -1.193, 17.543], [-0.97, 0.691, 17.55], [-7.656, -5.602, 17.571], [-3.646, -3.712, 17.559], [-6.316, -8.126, 17.569], [-1.631, -2.769, 19.254], [-4.314, -7.173, 19.282], [-8.325, 0.371, 19.266], [-11.002, -4.029, 19.281], [-6.988, -2.143, 19.269], [-2.978, -0.249, 19.256], [-9.657, -6.55, 19.27], [-5.655, -4.661, 19.284], [-4.308, 2.258, 19.267], [-6.977, 2.566, 19.95], [-9.669, -1.82, 20.005], [-5.631, 0.044, 19.996], [-8.336, -4.346, 20.003], [-4.308, -2.461, 19.951], [-8.317, 5.105, 19.953], [-6.997, -6.861, 19.998], [-2.976, -4.968, 20.019], [-5.651, -9.381, 19.982]]}}], "notes_on_the_results": {"notes": ["the search could add or remove atoms at the chemical potentials given, as if from a reservoir, and the interface energy includes what that gained; had the two crystals been their only source, with pure elements left over or the alloy's proportions shifted, the same cells would give 1.61 J/m², or less if those elements reacted in turn"]}, "run_times": ["structure search with the learned potential PET-MAD, 8 runs (149 to 232 atoms): 643 to 1,331 s each on 16 vCPUs (AMD EPYC, Intel Xeon).", "r²SCAN relaxation in our DFT code, 2 runs (197 to 220 atoms): 311 to 402 s each on 60 vCPUs (AMD EPYC).", "r²SCAN single point in our DFT code (197 atoms): 396 s on 60 vCPUs (AMD EPYC).", "r²SCAN single point in our DFT code (220 atoms): 160 s on 60 vCPUs (Intel Xeon)."]}